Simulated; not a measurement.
{"series": "Al(C2H5)(acac)* → Al(C2H5)* + acac* (acac is acetylacetonate, C5H7O2), on the clean faces of conductors", "what_changes": "the face", "about": "These values are gathered from the members' own records, and the series may have further members that aren't given here. A pair of members is compared in the methods that have both. The methods disagree on it if two put it in opposite orders, each by more than any stated margin, and it's otherwise too close to tell if one is within that margin. Signs are counted likewise. A percentage is null where the mean size is within the margin. Agreement between methods doesn't show that they're right.", "quantities": [{"quantity": "the reaction's energy, in eV", "methods_and_checks": ["Plane-wave PAW DFT. rev-vdW-DF2 made the structures and vibrations, from starts that learned potentials proposed, and r²SCAN+rVV10, optB88-vdW and RPBE are single points on those structures. optB88-vdW is close kin to rev-vdW-DF2, so their agreement shows little, and RPBE has no dispersion, so it binds large fragments too weakly. A star marks what is adsorbed. Each fragment is alone in its cell on a clean face, where a film that grows is crowded and rough. Energies are electronic, with no zero-point energy unless they say so. Against 9 binding energies of H, O and small molecules on Ru, Rh and Ir, derived from measurements, the mean absolute error was 0.33 eV (29% of the mean size) in rev-vdW-DF2, 0.49 (43%) in r²SCAN+rVV10, 0.33 (29%) in optB88-vdW and 0.29 (25%) in RPBE. In rev-vdW-DF2, all of them were too strong. RPBE's error is mostly that of NH₃ and two alkanes, which it binds too weakly or not at all. In rev-vdW-DF2, 7 differences between them of over 0.2 eV (0.61 on average) were 25% off, and 100% had the right sign. So rev-vdW-DF2 missed our pass mark (0.2 eV and 25%, with differences under 50% off and 85% right in sign). Trends between faces are barely tested. No measured case had a halogen, a precursor or a large ligand, or was on Mo or a compound. In all 26 whole reactions that were checked against tabulated enthalpies (of metal halides, carbonyls and RuO₄), all four methods put the way from the gaseous precursor to the film too far uphill, by a mean 1.6 to 1.9 eV a molecule (47% to 57% of the mean size). Their spread doesn't show this error, and how it's shared among the steps is unknown."], "members": [{"member": "Al₃Sc(111)", "rev-vdW-DF2": 0.1, "r²SCAN+rVV10": 0.07, "optB88-vdW": 0.13, "RPBE": -0.32}, {"member": "CoAl(110)", "note": "Al(C2H5)(acac)* had the program's warning on its electronic state: unconfirmed nonmagnetic state.", "rev-vdW-DF2": 0.53, "r²SCAN+rVV10": 0.4, "optB88-vdW": 0.66, "RPBE": 0.38}, {"member": "IrAl(110)", "rev-vdW-DF2": 0.88, "r²SCAN+rVV10": 0.91, "optB88-vdW": 0.97, "RPBE": 0.57}, {"member": "NiAl(100)", "rev-vdW-DF2": 0.06, "r²SCAN+rVV10": 0.27, "optB88-vdW": 0.1, "RPBE": -0.23}, {"member": "NiAl(110)", "rev-vdW-DF2": 0.85, "r²SCAN+rVV10": 0.85, "optB88-vdW": 0.86, "RPBE": 0.79}, {"member": "Ni₂Al₃(10-11)", "rev-vdW-DF2": 0.24, "r²SCAN+rVV10": 0.19, "optB88-vdW": 0.27, "RPBE": 0.14}, {"member": "RhAl(110)", "rev-vdW-DF2": 0.88, "r²SCAN+rVV10": 0.95, "optB88-vdW": 0.94, "RPBE": 0.57}, {"member": "RuAl(100)", "rev-vdW-DF2": 1.93, "r²SCAN+rVV10": 2.37, "optB88-vdW": 1.99, "RPBE": 1.66}, {"member": "RuAl(110)", "rev-vdW-DF2": 0.57, "r²SCAN+rVV10": 0.62, "optB88-vdW": 0.59, "RPBE": 0.28}, {"member": "η₂-CuAl(001)", "rev-vdW-DF2": 1.2, "r²SCAN+rVV10": 1.42, "optB88-vdW": 1.21, "RPBE": 0.59}, {"member": "θ-CuAl₂(001)", "note": "acac* moves an atom of the slab by 0.8 Å, so it doesn't simply lie on the face as that was cut.", "rev-vdW-DF2": 0.54, "r²SCAN+rVV10": 0.51, "optB88-vdW": 0.59, "RPBE": 0.47}, {"member": "θ-CuAl₂(101)", "rev-vdW-DF2": 0.74, "r²SCAN+rVV10": 0.65, "optB88-vdW": 0.9, "RPBE": 0.2}], "agreement": {"margin": 0.05, "all methods but RPBE": {"on_each_member's_sign": {"agree": 12, "disagree": 0}, "on_each_pair's_order": {"agree": 55, "disagree": 3, "too_close_to_tell": 8}}, "all methods": {"on_each_member's_sign": {"agree": 10, "disagree": 2}, "on_each_pair's_order": {"agree": 50, "disagree": 10, "too_close_to_tell": 6}}, "r²SCAN+rVV10 against rev-vdW-DF2": {"on_each_member's_sign": {"agree": 12, "disagree": 0}, "on_each_pair's_order": {"agree": 57, "disagree": 1, "too_close_to_tell": 8}, "mean_difference": 0.0575, "mean_absolute_difference_as_percent_of_the_mean_size": 15.8, "mean_absolute_difference_in_changes_between_members_as_percent_of_their_mean_size": 30.8}, "optB88-vdW against rev-vdW-DF2": {"on_each_member's_sign": {"agree": 12, "disagree": 0}, "on_each_pair's_order": {"agree": 57, "disagree": 0, "too_close_to_tell": 9}, "mean_difference": 0.0575, "mean_absolute_difference_as_percent_of_the_mean_size": 8.1, "mean_absolute_difference_in_changes_between_members_as_percent_of_their_mean_size": 9.2}, "RPBE against rev-vdW-DF2": {"on_each_member's_sign": {"agree": 10, "disagree": 2}, "on_each_pair's_order": {"agree": 53, "disagree": 4, "too_close_to_tell": 9}, "mean_difference": -0.285, "mean_absolute_difference_as_percent_of_the_mean_size": 40.1, "mean_absolute_difference_in_changes_between_members_as_percent_of_their_mean_size": 35.6}}}, {"quantity": "the barrier, as the rise from the reactants to the highest of them, the top and the products, in eV", "methods_and_checks": ["Plane-wave PAW DFT. rev-vdW-DF2 made the structures and vibrations, from starts that learned potentials proposed, and r²SCAN+rVV10, optB88-vdW and RPBE are single points on those structures. optB88-vdW is close kin to rev-vdW-DF2, so their agreement shows little, and RPBE has no dispersion, so it binds large fragments too weakly. A star marks what is adsorbed. Each fragment is alone in its cell on a clean face, where a film that grows is crowded and rough. Energies are electronic, with no zero-point energy unless they say so. Against 15 barriers of small molecules on Ru, Rh, Ir and NiAl, derived from measurements (three are those of functionals that match molecular beams, one of them RPBE), the mean absolute error was 0.41 eV (46% of the mean size) in rev-vdW-DF2, 0.50 (55%) in r²SCAN+rVV10, 0.35 (39%) in optB88-vdW and 0.16 (18%) in RPBE. On average rev-vdW-DF2 put the 7 from the gas 0.56 eV (77%) too low, the 5 splittings on the surface 0.29 eV (31%) too low and the 3 recombinations 0.28 eV (22%) too high. In rev-vdW-DF2, 29 differences between them of over 0.2 eV (0.87 on average) were 58% off, and 86% had the right sign. So rev-vdW-DF2 missed our pass mark (0.2 eV and 25%, with differences under 50% off and 85% right in sign). RPBE met it. Trends between faces are barely tested. No measured case had a halogen, a precursor or a large ligand, or was on Mo or a silicide. In all 26 whole reactions that were checked against tabulated enthalpies (of metal halides, carbonyls and RuO₄), all four methods put the way from the gaseous precursor to the film too far uphill, by a mean 1.6 to 1.9 eV a molecule (47% to 57% of the mean size). Their spread doesn't show this error, and how it's shared among the steps is unknown."], "members": [{"member": "Al₃Sc(111)", "note": "On a rigid slab the saddle has no imaginary mode, so its lowest one is left out of the rates.", "rev-vdW-DF2": 0.54, "r²SCAN+rVV10": 0.56, "optB88-vdW": 0.52, "RPBE": 0.57}, {"member": "CoAl(110)", "note": "Al(C2H5)(acac)* had the program's warning on its electronic state: unconfirmed nonmagnetic state. On a rigid slab the saddle has no imaginary mode, so its lowest one is left out of the rates.", "rev-vdW-DF2": 0.79, "r²SCAN+rVV10": 0.83, "optB88-vdW": 0.87, "RPBE": 0.86}, {"member": "IrAl(110)", "note": "On a rigid slab the saddle has no imaginary mode, so its lowest one is left out of the rates. The top moves an atom of the slab by 1.38 Å, so it doesn't simply lie on the face as that was cut. ", "rev-vdW-DF2": 1.38, "r²SCAN+rVV10": 1.57, "optB88-vdW": 1.28, "RPBE": 1.28}, {"member": "NiAl(100)", "note": "On a rigid slab the saddle has no imaginary mode, so its lowest one is left out of the rates.", "rev-vdW-DF2": 0.92, "r²SCAN+rVV10": 1.1, "optB88-vdW": 1.0, "RPBE": 0.61}, {"member": "NiAl(110)", "rev-vdW-DF2": 1.11, "r²SCAN+rVV10": 1.22, "optB88-vdW": 1.11, "RPBE": 1.28}, {"member": "Ni₂Al₃(10-11)", "r²SCAN+rVV10": 1.44, "optB88-vdW": 1.3, "RPBE": 1.16}, {"member": "RhAl(110)", "note": "The top moves an atom of the slab by 1.29 Å, so it doesn't simply lie on the face as that was cut.", "rev-vdW-DF2": 1.19, "r²SCAN+rVV10": 1.42, "optB88-vdW": 1.1, "RPBE": 1.1}, {"member": "RuAl(100)", "note": "On the lowest proposed path DFT couldn't converge this step's saddle, so the barrier is only an estimate, which may be too high or too low.", "rev-vdW-DF2": 2.3, "r²SCAN+rVV10": 2.66, "optB88-vdW": 2.29, "RPBE": 1.66}, {"member": "RuAl(110)", "rev-vdW-DF2": 0.87, "r²SCAN+rVV10": 0.98, "optB88-vdW": 0.84, "RPBE": 0.79}, {"member": "η₂-CuAl(001)", "rev-vdW-DF2": 1.78, "r²SCAN+rVV10": 1.96, "optB88-vdW": 1.8, "RPBE": 1.34}, {"member": "θ-CuAl₂(001)", "note": "The reactants are still whole on both sides of this saddle, so it only changes how they're bound. acac* moves an atom of the slab by 0.8 Å, so it doesn't simply lie on the face as that was cut.", "rev-vdW-DF2": 0.87, "r²SCAN+rVV10": 0.99, "optB88-vdW": 0.87, "RPBE": 0.91}, {"member": "θ-CuAl₂(101)", "rev-vdW-DF2": 1.33, "r²SCAN+rVV10": 1.3, "optB88-vdW": 1.41, "RPBE": 0.97}]}]}